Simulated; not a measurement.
{"formula": "Ti2S3", "space_group": "Cc", "property": "band gap", "method": {"name": "HSE06, without phonons or spin–orbit coupling", "program": "dft", "known_error": "In our tests HSE06 left no gap in two magnets that are measured to have one of about 1 eV or more."}, "notes": ["The calculation keeps the crystal's symmetry, so it could miss a gap that needs orbitals or charges to order, or atoms to pair."], "caution": "The crystal's structure or ground state is in some doubt; see the notes after the results.", "values": {"band_gap_eV": 0.0, "sizes_of_the_largest_moments_within_atomic_spheres_μB": {"Ti": 0.5}}, "structure": {"cell": {"a": 10.3, "b": 5.943, "c": 11.954, "beta": 106.57}, "sites": [["Ti", "4a", 0, 0.0774, 0], ["Ti", "4a", 0.078, 0.4162, 0.2339], ["Ti", "4a", 0.1705, 0.4135, 0.5032], ["Ti", "4a", 0.3281, 0.0878, 0.9998], ["S", "4a", 0.0397, 0.2444, 0.6262], ["S", "4a", 0.1233, 0.0873, 0.373], ["S", "4a", 0.2108, 0.2455, 0.1268], ["S", "4a", 0.2883, 0.4178, 0.873], ["S", "4a", 0.3728, 0.251, 0.6262], ["S", "4a", 0.4608, 0.081, 0.3779]], "relaxed_in": "r²SCAN", "starting_structure": "a guess, made by putting other elements into another crystal's structure, and relaxing or resizing it with learned potentials"}, "ground_state": {"method": "r²SCAN", "program": "dft", "energy_above_hull_meV_per_atom": 0, "band_gap_eV": 0.0, "magnetic_order": "antiferromagnetic", "kind_of_order_is_decided_in_this_method": false}, "notes_on_the_results": {"notes": ["The remaining notes are on the crystal's structure and ground state.", "The magnetic order is undecided, since the lowest states are too close to rank with confidence. DFT often gives a metal weak moments that the real one lacks, so this one's may not be real."]}, "run_times": {"this_property": ["HSE06 single point with band energies (20 atoms, 50 k-points, bands at 10 k-points, spin-polarised): 2.7 h on 16 vCPUs (AMD EPYC).", "HSE06 single point with band energies (20 atoms, 50 k-points, bands at 11 k-points, spin-polarised): 22 min on 32 vCPUs (AMD EPYC).", "PBEsol+U single point, 2 runs (20 atoms, 9 k-points, spin-polarised): 25 to 31 s each on 4 vCPUs (AMD EPYC).", "PBEsol+U search for the lowest filling of the orbitals (20 atoms, 9 k-points, spin-polarised, light settings): 4.6 min on 4 vCPUs (AMD EPYC).", "Together these used 55 vCPU-hours."]}}